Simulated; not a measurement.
{"formula": "Ba2SrMoO6", "space_group": "I4/m", "property": "electronic permittivity and Born charges", "method": {"name": "HSE06 perturbation theory, with the ions held, on the structure from r²SCAN", "program": "dft", "known_error": "In our tests of HSE06 on 19 crystals without moments, the electronic permittivity was typically 2% from the measured one, and at worst 35% too low."}, "notes": ["The indices and the reflectance, at normal incidence, hold well below the gap and above the vibrations, and the polarisability is by Clausius and Mossotti's relation. A single permittivity is a mean over directions, and the single index and the reflectance follow from the mean electronic permittivity. The principal indices are listed lowest first, and the birefringence is their spread.", "Tensors have x along a and y in the plane of a and b, and a Born tensor is that of the atom at its site's listed position, with a row for each direction of the field. An element's sites are numbered in the structure's order.", "The structure's stability wasn't tested in HSE06.", "The remaining notes are on the crystal's structure and ground state.", "The gap in r²SCAN is typically 20 to 30% too narrow, by our tests."], "values": {"electronic_permittivity": 4.14, "refractive_index": 2.03, "principal_refractive_indices": [2.028, 2.028, 2.046], "birefringence": 0.019, "reflectance_below_the_gap": 0.116, "electronic_polarisability_Å3_per_formula_unit": 19.2, "electronic_permittivity_tensor": [[4.11, 0, 0], [0, 4.11, 0], [0, 0, 4.19]], "born_charges_e": [{"site": "Ba", "mean": 2.73, "tensor": [[2.62, -0.09, 0], [0.09, 2.62, 0], [0, 0, 2.96]]}, {"site": "Sr", "mean": 3.18, "tensor": [[3.14, 0.29, 0], [-0.29, 3.14, 0], [0, 0, 3.26]]}, {"site": "Mo", "mean": 7.33, "tensor": [[7.39, 0.17, 0], [-0.17, 7.39, 0], [0, 0, 7.21]]}, {"site": "O1", "mean": -2.64, "tensor": [[-1.77, -0.05, 0], [0.05, -1.77, 0], [0, 0, -4.39]]}, {"site": "O2", "mean": -2.67, "tensor": [[-3.69, -1.24, 0], [-1.15, -2.42, 0], [0, 0, -1.9]]}]}, "structure": {"cell": {"a": 6.016, "c": 8.695}, "sites": [["Ba", "4d", 0, 0.5, 0.25], ["Sr", "2a", 0, 0, 0], ["Mo", "2b", 0, 0, 0.5], ["O", "4e", 0, 0, 0.2779], ["O", "8h", 0.2266, 0.3344, 0]], "relaxed_in": "r²SCAN", "starting_structure": "a calculated one from the Open Quantum Materials Database"}, "ground_state": {"method": "r²SCAN", "program": "dft", "energy_above_hull_meV_per_atom": 0, "magnetic_order": "none"}, "run_times": {"this_property": ["HSE06 single point (10 atoms, 3×3×3 k-mesh): 8 s on 16 vCPUs (Intel Xeon).", "HSE06 DFPT permittivity and Born charges with their ground state (10 atoms, 3×3×3 k-mesh, further k-points of its own for the field's response): 20 s on 16 vCPUs (AMD EPYC).", "Together these used 7.5 vCPU-minutes."]}}